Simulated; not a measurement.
{"formula": "Na3Li2PuO6", "space_group": "C2/m", "property": "relaxed structure and formation energy", "method": {"name": "r²SCAN+U (U = 1 eV on Pu)", "program": "dft", "known_error": "On 18 oxides and halides of Np and Pu in our tests, each left out of the fit of its elements' energies, it missed measured formation enthalpies by 0.04 eV per atom on average, but, partly against estimated enthalpies, it put some halides 0.05 to 0.27 too low."}, "notes": ["A learned potential took the relaxation's first steps, and DFT finished it. No distortion of lower symmetry was looked for, except any that an order of spins or orbitals brings, so the crystal may be unstable against one.", "The values with spin–orbit coupling rest on a further run, with no atom moved and the spins started along c. All the others leave it out.", "The hull is built from a list of measured and predicted phases of these elements, in the same method. Most of those were relaxed by a learned potential and then loosely by DFT, which in a few left the potential's cell as it was.", "The energies of the metals with a U, and of O₂, F₂ and Cl₂, each have a shift that is fitted to measured formation enthalpies.", "The density takes Pu's mass number as 244.", "A label such as Na1 counts that element's sites, in the structure's order.", "The formation energy is relative to bcc Na, bcc Li, Pu's fitted energy and O₂'s fitted energy.", "Our list of phases has no other structure of this formula, so none was compared.", "The moments on plutonium are the spins alone, without the orbital moment, which opposes the spin and is usually as large or larger. The real moments on plutonium, and their order, may be quite different, or they may vanish.", "Plutonium has no stable isotope, so this crystal is radioactive.", "The formation energy isn't corrected for spin–orbit coupling.", "In our tests on NpO₂ and PuO₂, the gap in r²SCAN+U was 0.9 to 1.4 eV too narrow (against the measured gaps in McCleskey et al., J. Appl. Phys. 113, 013515, 2013).", "With spin–orbit coupling a gap in r²SCAN+U is usually too narrow, so it needn't be nearer the real one than the gap without.", "r²SCAN+U can choose the wrong magnetic order, or give one to a crystal that really has none."], "caution": "Some of these results are doubtful; see the notes after them.", "structure": {"cell": {"a": 5.391, "b": 9.381, "c": 5.622, "beta": 108.26}, "sites": [["Na", "2a", 0, 0, 0], ["Na", "4g", 0, 0.3206, 0], ["Li", "4h", 0, 0.168, 0.5], ["Pu", "2d", 0, 0.5, 0.5], ["O", "4i", 0.2673, 0, 0.7128], ["O", "8j", 0.2258, 0.3461, 0.7123]], "relaxed_in": "r²SCAN+U (U = 1 eV on Pu)", "before_relaxation": {"source": "a calculated one from the Alexandria database", "space_group": "C2/m", "cell": {"a": 5.477, "b": 9.506, "c": 5.71, "beta": 108.46}, "sites": [["Na", "2a", 0, 0, 0], ["Na", "4g", 0, 0.3216, 0], ["Li", "4h", 0, 0.1676, 0.5], ["Pu", "2d", 0, 0.5, 0.5], ["O", "4i", 0.2676, 0, 0.7103], ["O", "8j", 0.224, 0.347, 0.7119]]}}, "values": {"formation_energy_eV_per_atom": -2.224, "energy_above_hull_meV_per_atom": 8, "band_gap_eV": 2.21, "gap_is_direct": false, "least_direct_gap_eV": 2.4, "density_g_per_cm3": 5.2, "volume_Å3_per_atom": 11.25, "magnetic_order": "ferromagnetic", "kind_of_order_is_decided_in_this_method": false, "net_moment_μB_per_formula_unit": 1.0, "band_gap_with_spin_orbit_eV": 1.88, "dimensions_of_bonding": 3, "is_polar": false, "nearest_neighbours_Å": {"Pu–O": 1.99, "Li–O": 2.18, "Na–O": 2.32}, "neighbours": {"Na1": "6 O (4 at 2.32 and 2 at 2.48 Å) [NaO₆ octahedron, angles 77 to 103°]", "Na2": "6 O (2 at 2.32 and 4 at 2.40 Å) [NaO₆ octahedron, angles 75 to 101°]", "Li": "6 O (2 at 2.18, 2 at 2.19 and 2 at 2.22 Å) [LiO₆ octahedron, angles 79 to 96°]", "Pu": "6 O (2 at 1.99 and 4 at 2.02 Å) [PuO₆ octahedron]", "O1": "1 Pu at 1.99 Å, 2 Li at 2.22 Å and 3 Na (2 at 2.40 and 1 at 2.48 Å)", "O2": "1 Pu at 2.02 Å, 2 Li at 2.18 and 2.19 Å and 3 Na (2 at 2.32 and 1 at 2.40 Å)"}, "shortest_distances_of_other_pairs_Å": {"Na–Na": 3.0, "Li–Li": 3.1, "Li–Pu": 3.11, "Na–Li": 3.15, "Na–Pu": 3.23}, "lowest_mixture_of_other_formulas": [{"formula": "Na5PuO6", "space_group": "C2/m", "share_of_atoms": 0.6, "formation_energy_eV_per_atom": -2.155, "structure_is_by_analogy": true}, {"formula": "Li5PuO6", "space_group": "C2/m", "share_of_atoms": 0.4, "formation_energy_eV_per_atom": -2.348, "structure_is_from": "Alexandria"}], "energy_above_that_mixture_meV_per_atom": 8}, "notes_on_the_results": {"notes": ["The lowest orders that were compared lie within 1 meV per magnetic atom of each other, so in this method the crystal would order only below about 10 K, if at all, unless other pairs of spins couple more strongly.", "Through its 6 O, each Na shares edges with 6 Na, 4 Li and 2 Pu, and corners with 4 Li and 2 Pu. Through its 6 O, Li shares edges with 6 Na, 3 Li and 3 Pu, and corners with 6 Na. Through its 6 O, Pu shares edges with 6 Na and 6 Li, and corners with 6 Na.", "The magnetic order is undecided, since the lowest states are too close to rank with confidence.", "The gap depends on the order: in r²SCAN+U and on the same k-points, another state, with opposed spins and no net moment, has a gap that is 0.05 eV wider.", "Occupations of the f shells' natural orbitals, out of 1 for each spin, with U = 1 eV on Pu: Pu, majority 0.99, 0.54, 0.51 × 2, 0.22 × 2, 0.21 and minority 0.38, 0.35 × 2, 0.20 × 2, 0.19, 0.00. These 5f orbitals are found without spin–orbit coupling, which would mix them, so the real states are combinations of them.", "The electrons with a U may settle in several states, and this is the lowest that a search found in this cell.", "The band gap runs from the top of the valence bands at a point near k = (0.43, 0, −0.4) in the minority spin to the bottom of the conduction bands at the zone-boundary point k = (0, 0, 0.5) in the other. The least direct gap within one spin lies at a point near k = (0, 0.75, 0). Here k is in the reciprocal axes of the conventional cell."]}, "run_times": {"relaxation_and_ground_state": ["The learned potential PET-OMat, first guess at the structure, which DFT may not use (12 atoms): 11 s on 4 vCPUs (AMD EPYC).", "r²SCAN+U single point, 11 runs: from 10 s (12 atoms, 36 k-points, spin-polarised, light settings) to 62 s (24 atoms, 40 k-points, spin-polarised, light settings) on 4 vCPUs, summing to 5.5 min.", "r²SCAN+U single point, 5 runs (spin-polarised): from 11 s (24 atoms, 40 k-points, light settings) to 31 s (24 atoms, 144 k-points) on 16 vCPUs (Intel Xeon), summing to 2.0 min.", "r²SCAN+U search for the lowest filling of the orbitals, 2 runs (12 atoms, 3×3×3 k-mesh, spin-polarised, light settings): 8 to 78 s each on 4 vCPUs (AMD EPYC).", "r²SCAN+U relaxation (12 atoms, 80 k-points, spin-polarised, 7 steps): 50 s on 16 vCPUs (Intel Xeon).", "r²SCAN+U single point with band energies, 3 runs (12 atoms, 288 k-points, spin-polarised): from 28 s (bands at 10 k-points) to 41 s (bands at 151 k-points) on 16 vCPUs (Intel Xeon), summing to 1.8 min.", "r²SCAN+U single point with band energies (12 atoms, 45 k-points, bands at 15 k-points, spin-polarised): 21 s on 4 vCPUs (Intel Xeon).", "r²SCAN+U+SOC single point with band energies, 2 runs (12 atoms, 45 k-points): 30 s (bands at 15 k-points) and 5.1 min (with a search for the band edges over many further k-points) on 16 vCPUs (Intel Xeon).", "Together these used 3.2 vCPU-hours."]}}